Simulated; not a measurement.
{"formula": "Sc6SbP3S2", "space_group": "C2/m", "property": "optical response and colour of a metal", "method": {"name": "r²SCAN", "program": "dft", "known_error": "In our tests on 21 metals, its reflectance near 633 nm missed the measured one by 4 percentage points in the median, but by 19 to 28 in copper, TiN and AuAl₂, and in an earlier test by 38 in VN."}, "notes": ["The spectrum is that of independent particles, without local fields or spin–orbit coupling. The free electrons' damping isn't calculated, but taken as 0.1 eV. The transitions between bands are smeared by 0.1 eV, and their lifetimes, which would smooth peaks and dips, are left out.", "A reflectance is a flat surface's at normal incidence, and the colour is that of its mirror reflection in daylight. They and ε are means over polarisations. The film is free-standing and has that mean ε, and the sunlight is AM1.5G. The sphere is far smaller than the wavelength, and a value for a range is a mean over photon energy.", "The lowest plasmon is taken as the first energy at which ε₁ rises through zero with an ε₂ under 2, or under 5 if that zero is sharp. The strongest peak of energy loss can lie far higher. Over 8 eV ε₁ often grazes zero, so the plasmon can be many eV wide, and another zero could have counted. Its energy hasn't been tested against measurement."], "structure": {"cell": {"a": 16.608, "b": 3.795, "c": 7.657, "beta": 103.59}, "sites": [["Sc", "4i", 0.1656, 0, 0.5896], ["Sc", "4i", 0.1751, 0, 0.0819], ["Sc", "4i", 0.5006, 0, 0.7294], ["Sb", "2a", 0, 0, 0], ["P", "2c", 0, 0, 0.5], ["P", "4i", 0.3345, 0, 0.1688], ["S", "4i", 0.3305, 0, 0.6619]], "relaxed_in": "r²SCAN", "starting_structure": "a calculated one from the Alexandria database"}, "values": {"unscreened_plasma_energy_of_free_electrons_eV": 3.97, "least_unscreened_plasma_energy_over_polarisations_eV": 3.69, "polarisation_of_plasmon_and_onset": "in the direction in which the crystal conducts best", "lowest_plasmon_eV": 17.88, "interband_onset_eV": null, "reflectance_percent": {"450 nm": 36, "550 nm": 33, "633 nm": 31, "650 nm": 31}, "permittivity_at_633_nm": {"ε1": 6.4, "ε2": 7.6}, "interband_ε2": {"0.5 eV": 7.9, "0.75 eV": 4.5, "1 eV": 4.5, "1.25 eV": 5.7, "1.5 eV": 6.6, "2 eV": 7.5, "3 eV": 11, "5 eV": 8.4}, "colour_CIELAB": {"L*": 64, "a*": 1, "b*": -4, "C*": 4}, "sunlight_absorbed_by_an_opaque_piece_percent": 60, "daylight_through_a_10_nm_film_percent": 45, "width_of_hyperbolic_range_eV": 0.0, "absorption_of_a_small_sphere_in_water_um2_per_um3": {"400 to 700 nm": 12, "700 to 1350 nm": 12}, "mean_interband_ε2_from_800_to_2500_nm": 5.4}, "ground_state": {"method": "r²SCAN", "program": "dft", "energy_above_hull_meV_per_atom": 46, "magnetic_order": "none"}, "notes_on_the_results": {"notes": ["The free electrons' plasma energy is 3.97 eV (4.1 along b, 4.1 at 37° from a and 3.7 at 24° from c). The plasmon is given for light polarised in the direction in which the crystal conducts best. That polarisation's ε₁ first rises through zero at 1.22 eV, but with an ε₂ of 6.0 that is too damped to count as a plasmon. The lowest zero that is sharp, or has little loss, is the plasmon at 17.88 eV.", "Up to 8 eV, the mean ε₂ of the transitions between bands has a local peak of 11 at 3.1 eV. For light polarised in the direction in which the crystal conducts best, the ε₂ of the transitions between bands is already over 1 at 0.3 eV, the lowest energy that is looked at, so no onset is given. A clear window, in which it stays under 1 just above the plasmon, is looked for only where the plasmon lies under 5 eV.", "At 633 nm, depending on the polarisation, the reflectance runs from 29 to 33%, a contrast of 4 points.", "Between 0.5 and 5 eV, a small sphere of it in water absorbs with its most prominent peak at 1.07 eV, where its cross-section for each volume is 17 μm² per μm³ and ε is −2.7 + 4.6i for the polarisation that absorbs most. By 5 eV that cross-section has risen further, to 46. The sphere's plasmon needs ε₁ near −3.5 and a small ε₂.", "From 5.70 eV to 7.30 eV, ε₁ is negative for one polarisation and positive for another, and that is the widest of several such stretches. But to count as hyperbolic it has to be larger in size than ε₂ in both, and no such range is 0.05 eV wide. Within that stretch it comes nearest at 6.52 eV, where ε is −0.54 + 5.7i along b and 0.52 + 6.0i at 26° from a."]}, "run_times": {"this_property": ["r²SCAN single point with independent-particle optics (12 atoms, 288 k-points, 144-point k-mesh for the optics, 154 bands, k·p interpolation between the k-points): 69 s on 16 vCPUs (AMD EPYC)."]}}